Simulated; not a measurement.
{"formula": "Tl3InCl6", "space_group": "P4_2/m", "property": "electric field gradients and quadrupole couplings", "method": {"name": "r²SCAN+rVV10", "program": "dft", "known_error": "In our tests on 74 crystals, 83 quadrupole couplings of various elements lay typically 10% from the measured ones, and within 25% four times in five, though small ones can be far off."}, "notes": ["The gradients are for atoms at rest. Vzz is the tensor's principal value of largest size. A coupling is the size of eQVzz/h, for the isotope's tabulated quadrupole moment Q (Stone, IAEA, INDC(NDS)-0833, 2021). A site's number counts its element's sites in the structure's order.", "Spin–orbit coupling is left out, which can move the gradients at and beside Tl and In. In our tests it moved some heavy elements' by next to nothing, and Bi's in Bi₂Se₃ by over half.", "We haven't compared a gradient at Tl1 and Tl2 with measurement, so the known error doesn't cover it.", "The remaining notes are on the crystal's structure and ground state.", "Without spin–orbit coupling, the gap in r²SCAN+rVV10 of a halide of Tl or Pb is typically about 10% too narrow.", "With spin–orbit coupling a gap in r²SCAN+rVV10 is usually too narrow, so it needn't be nearer the real one than the gap without."], "structure": {"cell": {"a": 8.73, "c": 7.172}, "sites": [["Tl", "2a", 0, 0, 0], ["Tl", "4j", 0.4143, 0.2354, 0], ["In", "2c", 0, 0.5, 0], ["Cl", "4j", 0.28, 0.5722, 0], ["Cl", "8k", 0.0617, 0.304, 0.2479]], "relaxed_in": "r²SCAN+rVV10", "starting_structure": "a guess, made by putting other elements into another crystal's structure, and relaxing or resizing it with learned potentials"}, "values": {"sites": {"Tl1": {"Vzz_1e21_V_per_m2": -4.27, "asymmetry": 0.25}, "Tl2": {"Vzz_1e21_V_per_m2": -5.09, "asymmetry": 0.77}, "In": {"Vzz_1e21_V_per_m2": -1.13, "asymmetry": 0.03, "isotope": "115In", "quadrupole_coupling_size_MHz": 21.1, "highest_NQR_line_MHz": 3.52}, "Cl1": {"Vzz_1e21_V_per_m2": 11.5, "asymmetry": 0.09, "Vzz_axis": "at right angles to c (towards a neighbouring In)", "isotope": "35Cl", "quadrupole_coupling_size_MHz": 22.8, "highest_NQR_line_MHz": 11.4}, "Cl2": {"Vzz_1e21_V_per_m2": 9.9, "asymmetry": 0.25, "Vzz_axis": "towards a neighbouring In", "isotope": "35Cl", "quadrupole_coupling_size_MHz": 19.6, "highest_NQR_line_MHz": 9.88}}}, "ground_state": {"method": "r²SCAN+rVV10", "program": "dft", "energy_above_hull_meV_per_atom": 0, "magnetic_order": "none"}, "notes_on_the_results": {"notes": ["By Löwdin's projections, Cl1's p orbital along the axis of Vzz holds 1.68 electrons, and the two across it 1.88 each on average; Cl2's p orbital along the axis of Vzz holds 1.69 electrons, and the two across it 1.86 each on average. These counts move charge from anions to cations, so they compare only between sites with like neighbours, and to about 0.03 electron. In our tests such counts followed large changes of a gradient, but not always those of about 10%."]}, "run_times": {"this_property": ["r²SCAN+rVV10 single point with electric field gradients (20 atoms, 72 k-points): 13 s on 16 vCPUs (Intel Xeon).", "r²SCAN+rVV10 single point (20 atoms, 72 k-points): 15 s on 16 vCPUs (Intel Xeon).", "Together these used 7.5 vCPU-minutes."]}}